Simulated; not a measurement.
{"material": "amorphous Ta₈₅Al₁₅ oxide", "nominal_atomic_percent": {"Al": 4.48, "O": 70.15, "Ta": 25.37}, "how_its_cells_were_made": "The learned potential PET-MAD-S 1.6 cooled 6 melts of about 100 atoms (starting temperature 4200 to 4400 K) at 92 to 97 K/ps, with its pressure corrected to DFT's, to 45% of their starting temperature, and then to 300 K in a few ps. VASP, in r²SCAN+rVV10 without spin, then relaxed each glass's atoms and volume at 0 K. Springs kept the hot anions from pairing. So fast a quench leaves more disorder than a real glass has, and the composition may really crystallise or unmix.", "cell": "Number 2 of 6. One cell's values scatter about the glass's.", "atoms_in_the_cell": {"Al": 4, "O": 71, "Ta": 26}, "structure": {"method": "A learned potential's quench, last relaxed in r²SCAN+rVV10 by our DFT code.", "cubic_cell_side_angstrom": 11.339, "positions_angstrom": {"Al": [[2.52, 8.14, 3.22], [0.97, 7.63, 7.44], [9.94, 9.77, 6.79], [6.24, 6.07, 9.38]], "O": [[6.23, 1.19, 3.3], [5.21, 10.27, 8.45], [2.39, 2.63, 4.39], [4.66, 2.13, 1.51], [9.42, 6.5, 4.21], [1.84, 4.44, 9.08], [4.21, 1.13, 5.47], [0.23, 5.47, 11.11], [10.8, 0.13, 7.34], [10.84, 0.19, 2.79], [1.67, 9.69, 3.63], [1.34, 10.53, 9.85], [6.19, 1.61, 7.28], [2.14, 1.29, 8.1], [2.18, 4.21, 2.22], [9.89, 11.23, 10.87], [6.62, 4.37, 5.88], [7.58, 7.05, 2.14], [2.43, 7.32, 8.38], [0.25, 9.85, 1.02], [6.67, 7.14, 5.04], [10.65, 3.62, 1.96], [8.16, 1.11, 8.87], [9.26, 2.68, 6.79], [4.65, 3.73, 3.8], [3.92, 3.23, 7.02], [4.85, 5.99, 1.79], [0.73, 7.14, 5.81], [2.83, 2.1, 10.62], [5.29, 5.01, 8.4], [7.84, 6.58, 8.99], [0.41, 4.68, 4.2], [1.0, 7.92, 10.64], [9.37, 8.1, 7.21], [8.97, 5.43, 6.51], [0.37, 2.87, 10.92], [1.36, 1.81, 1.85], [7.38, 4.82, 3.31], [11.32, 6.57, 8.47], [3.12, 6.13, 10.94], [9.23, 9.29, 2.54], [3.52, 8.84, 10.4], [7.33, 3.64, 8.59], [3.0, 10.91, 0.54], [0.79, 7.39, 2.94], [5.73, 8.59, 0.97], [8.78, 5.27, 0.61], [4.88, 8.02, 6.85], [7.55, 10.06, 9.13], [1.48, 0.4, 5.84], [9.11, 2.72, 10.77], [9.76, 4.67, 9.25], [8.49, 0.89, 1.65], [11.14, 1.93, 4.55], [8.4, 10.68, 6.7], [6.92, 3.44, 1.14], [10.64, 9.93, 5.13], [1.03, 3.09, 6.61], [6.46, 0.74, 11.22], [5.89, 10.37, 6.0], [3.3, 0.58, 2.94], [2.77, 9.82, 7.52], [0.23, 9.22, 7.57], [2.94, 8.23, 1.42], [8.02, 9.91, 0.53], [5.23, 7.51, 9.57], [6.13, 5.95, 11.15], [3.99, 8.74, 4.17], [2.98, 6.43, 3.9], [11.0, 2.29, 8.58], [6.59, 9.44, 3.6]], "Ta": [[0.54, 10.94, 4.28], [4.46, 1.75, 3.74], [4.16, 8.76, 8.43], [9.39, 6.42, 8.02], [10.31, 4.11, 0.15], [1.3, 10.79, 8.05], [6.82, 11.15, 7.53], [2.68, 2.09, 6.23], [1.84, 9.36, 0.15], [9.88, 10.67, 1.43], [4.52, 7.44, 0.13], [3.0, 1.32, 1.03], [7.12, 5.33, 1.39], [5.51, 8.76, 5.13], [1.44, 2.7, 9.45], [10.89, 1.9, 6.54], [9.04, 2.94, 8.86], [0.73, 3.07, 3.16], [6.78, 1.64, 1.51], [11.31, 6.49, 4.27], [8.05, 11.27, 10.39], [7.77, 5.68, 4.92], [1.55, 6.23, 9.92], [7.37, 8.86, 2.05], [3.66, 5.06, 2.92], [5.84, 3.56, 7.35]]}}, "density": {"method": "The volume that VASP's r²SCAN+rVV10 gave after the learned potential's quench.", "known_error": "It was 4% from the measured density (root mean square) in 45 oxide glasses and dense films.", "g_per_cm3": 6.78}, "thermal_conductivity": {"method": "Calculated by the harmonic theory of Allen and Feldman, in r²SCAN+rVV10 without spin, by our plane-wave PAW DFT code. That relaxed the cell's atoms again at its volume, to 0.003 eV/Å, and found its force constants by perturbation theory, at 500 eV and Γ. They were interpolated to 4×4×4 wavevectors, with the long-ranged forces of the Born charges. A mode's diffusivity sums its couplings to the others by the heat flux, and we gave that sum's delta function a Gaussian's standard deviation of 1.1 meV, which is four spacings of the lower half of the modes. The modes have Bose–Einstein statistics, and the structure is frozen at every temperature. Anharmonicity, the long free paths of sound waves, any electrons' heat and a film's interfaces are left out.", "known_error": "It usually reads low, and it failed its check on films. For about 55 bulk oxide glasses at room temperature, it gave a median 0.8 of the measured value, and 0.65 to 1.1 for eight in ten. About a quarter of those were measured as diffusivities, which we multiplied by our own heat capacities. For 19 oxide and nitride films the median was 0.8 too, but that range was 0.5 to 1.6, and it predicted the changes between one laboratory's films no better than assuming none. In–Zn and In–Ga–Zn oxides read 0.45 to 0.75, and no oxide of Hf or Zr could be checked. Other temperatures are nearly unchecked, and the cold values can be much lower still, as Si₃N₄'s was at 100 K.", "at_300_k_w_per_m_k": 0.666, "along_x_y_and_z_at_300_k_w_per_m_k": [0.692, 0.668, 0.638], "by_temperature_w_per_m_k": {"100 K": 0.364, "150 K": 0.479, "200 K": 0.561, "250 K": 0.621, "300 K": 0.666, "400 K": 0.726, "500 K": 0.762, "600 K": 0.785}}, "dielectric_response": {"method": "Perturbation theory in r²SCAN+rVV10 by our DFT code, on a shifted 2×2×2 mesh, with the ions' part from the harmonic modes at Γ. One soft mode can dominate that part in a cell.", "known_error": "These weren't themselves checked against measurements. In 356 oxide cells both constants were a median 2% above those of a method in VASP, whose static constant erred by about 25% against measured oxides. That one was 1.6 to 1.8 times too high for five of nine films with much La or Zr, and only 0.4 to 0.6 of the four highest measured constants, those of Nb₂O₅, SrTa₂O₆, LaLuO₃ and a bismuth borate.", "electronic_dielectric_constant": 3.9, "static_dielectric_constant": 17.2, "mean_born_charges_e": {"Al": 3.43, "O": -2.36, "Ta": 5.93}}, "run_times": ["r²SCAN+rVV10 relaxation, perturbation theory with a field and Allen–Feldman sums in our DFT code (101 atoms): 539 s on 16 vCPUs (AMD EPYC)."]}